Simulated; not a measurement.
{"subject": "A step of wet etching: the Si–O bond of Si(C₃H₇)(OH)₂–OSiH₃, attacked in water by water, with 3 further water molecules", "context": "The cluster is a free molecule that stands for one site of a low-k film or a silane's monolayer, with no lattice to hold it. The etchant is met in rinses and every aqueous bath. Clusters and etchants are crossed systematically, so this needn't be a workable etch, and one step's rate isn't a film's etch rate.", "cluster_smiles": "CCC[Si:1](O)(O)[O:2][SiH3]", "etchant_smiles": "[OH2:3]", "numbered_atoms": "1 is the centre, 2 leaves it, and 3 or an atom like it attacks. Protons on N, O, S and halogens are free to move, so the names are of the starting forms.", "total_charge": 0, "method": {"search": "A learned potential (OrbMol-v2), with a correction for the solvent that we fitted to DFT, searched at random for the complexes, intermediates and saddles, with protons passing directly or by way of the other molecules. It kept only paths on which the named etchant breaks the named bond, though a water may bind the centre too, and which leave the cluster's other bonds whole. So an attack by another of the molecules, on another bond or on a capping group may be faster. Most of that search ran on a quicker network that we taught to copy the potential, which then refined the lowest. All structures are closed shells, so no path by way of radicals, or of the solid's own electrons and holes, was searched.", "structures_and_vibrations": "B3LYP-D4 in PySCF, in a C-PCM continuum of water with SMD's radii (but at least 2 Å for metals), then converged the lowest candidates, followed each saddle downhill to both its ends by relaxations in short steps, and gave the vibrations, by differences of its forces. Its basis is def2-SVP on H to F, and def2-TZVP on heavier atoms without the main groups' f functions, with diffuse functions on N, chalcogens and halogens. Every structure, vibration and energy here is from DFT or beyond. ", "energies": "Final energies are single points by PySCF, in the def2-TZVPD basis with density fitting, in SMD's continuum of water at 25 °C, with SMD18's radii for Br and I and at least 2 Å for each metal. Elements past Kr have def2's scalar-relativistic core potentials, and there is no other relativity, no spin–orbit coupling and no counterpoise correction. The second continuum is C-PCM, with 1.2 times the van der Waals radii (1.32 Å for H, and at least 2.4 Å for metals) and no surface tensions. The values in a vacuum are on the same structures. There most ions with two or more negative charges don't bind their last electrons, which only the basis holds in. CCSD(T) is a composite estimate of its basis limit in a vacuum, with ωB97M-V's solvation energy added: Hartree–Fock in quadruple zeta, MP2's correlation extrapolated from triple and quadruple zeta (both by PySCF), and Psi4's DLPNO-CCSD(T) less its local MP2 in triple zeta, with its normal cut-offs, but for a tight one on pairs and looser ones on triples. The bases are jun-cc-pV(n+d)Z for H, B to F and Al to Cl, cc-pwCVnZ for the d block, and aug-cc-pwCVnZ less its highest diffuse shell for the heavier p block, with core potentials from Cu on. The d block's outer cores and the heavier p block's d shells are correlated, and other cores are frozen. On 14 small reactions of ours, the local approximation was 0.014 eV (0.6% of their mean size) from canonical CCSD(T) on average, and at most 0.04 eV (3%), and bound every complex a little too weakly.", "charges_and_bond_orders": "Charges, Wiberg's bond orders (both in intrinsic atomic orbitals) and frontier levels are ωB97M-V's in SMD. Atoms are numbered by their lines in that point's own structure, and angles are in degrees.", "free_energies": "A free energy adds to each method's energy the zero-point and thermal terms of a rigid rotor and harmonic oscillator, with Grimme's free-rotor entropy for soft modes, at 1 mol/L. Each state is the lowest arrangement that was found for it, with no symmetry number or entropy of conformers, so values are for one bond. Changes of conformer and of hydrogen bonds, the moves of protons away from an intermediate's centre or within the reactants' and products' complexes, and a metal's uptake of water are all taken to be fast.", "barriers_and_rates": "The barrier is the largest rise in free energy along the path, from the separate reactants, their complex, or any intermediate that is reached before that rise's top. B3LYP-D4, with estimated thermal terms, judges which minima off the path are so reached. But where such a minimum seemed deep enough to raise the barrier, and its way in lay within about 30 kJ/mol of that top, ωB97M-V at 25 °C settles it for all methods. Every method's barrier is along the path that is lowest by ωB97M-V, which needn't be its own lowest. Rates are Eyring's, with no tunnelling or recrossing. The continuum is that of pure water at 25 °C at every temperature, which is a rough stand-in for a hot or concentrated bath, and its own entropy is counted in the energy. Bringing molecules together costs a gas's entropy here, so a barrier from the separate reactants probably grows too fast with temperature, by roughly 15 kJ/mol in 100 K, and these rates give no reliable activation energy."}, "known_errors": "These calculations missed their check against measurements, in every method. On 31 measured rates of molecules in water, ωB97M-V's barriers are 13 kJ/mol (17%) off on average, which is over a hundredfold in rate. It orders 49 of 53 clearly different pairs of molecules' rates rightly, but its differences are about as far off as the measured ones are large. Against 19 etch rates of Si, Ge and their compounds, each taken as one site's barrier, it's 27 kJ/mol (30%) off, and orders only 16 of 21 clear pairs rightly, so it doesn't predict selectivities. Its 22 activation energies are 30 kJ/mol (51%) too low on average. No molecule tested an oxidation, fluoride's attack on Si, or any bond of Si or Ge but Si–O, and nothing tested HfO₂, ZrO₂, a low-k film or any III–V compound but AlN. For Si–O bonds, ωB97M-V's barriers are 13 kJ/mol (19%) too high on average for four methylsiloxanes with H₃O⁺ and OH⁻, but 30 (30%) too low against six etch rates of silica. In our own tests, three new searches in place of the one, with an earlier and less thorough way of following them up, moved 102 barriers by 4 kJ/mol (6%) on average, 13 of them by over 10, and by at most 26. Converging and vibrating the structures again in a triple-zeta basis on every atom moved 21 smaller cases' barriers by 1.2 kJ/mol (1.4%) on average, and by at most 4. The forces leave out the grid's response. Adding it, on a finer grid, moved 34 structures' free energies by 0.3 kJ/mol on average (0.4% of a typical barrier), and by at most 3.", "separate_reactants": {"about": "The zero of every level is the cluster alone at 1 mol/L, and the etchant together with its waters at 13.8 mol/L, which is pure water's 55.3 shared among such clusters, each in the continuum.", "cluster": {"centre": "Si4", "centre's_charge": 1.85, "centre's_neighbours": [{"atoms": "Si4–O7", "group": "O(Si), which leaves", "length_ang": 1.634, "bond_order": 0.72, "charge": -1.02, "hydrogen_bonds_accepted": 0}, {"atoms": "Si4–C3", "group": "CH₂(C)", "length_ang": 1.847, "bond_order": 0.78, "charge": -0.75, "angle_from_the_leaving_atom": 112}, {"atoms": "Si4–O5", "group": "OH", "length_ang": 1.654, "bond_order": 0.74, "charge": -0.92, "hydrogen_bonds_accepted": 0, "angle_from_the_leaving_atom": 104}, {"atoms": "Si4–O6", "group": "OH", "length_ang": 1.647, "bond_order": 0.76, "charge": -0.91, "hydrogen_bonds_accepted": 0, "angle_from_the_leaving_atom": 109}], "highest_filled_eV": -10.518, "lowest_empty_eV": 0.774}, "etchant_with_its_waters": {"molecules": "4 H₂O", "highest_filled_eV": -11.552}}, "mechanism": "associative: the centre takes a new group, and the bond breaks afterwards", "lowest_path_found": [{"point": "the reactants' complex", "molecules": "Si₂C₃H₁₂O₃ + 4 H₂O", "free_energy_at_25_C_kJ_per_mol": {"ωB97M-V": 13.6, "PBE0-D3(BJ)": 9.5, "r²SCAN-D4": 8.7, "LC-ωPBE-D3(BJ)": 13.1, "ωB97M-V in C-PCM": 13.5}, "energy_without_thermal_terms_by_ωB97M-V_kJ_per_mol": -38.8, "centre": "Si4", "centre's_charge": 1.8, "centre's_neighbours": [{"atoms": "Si4–O7", "group": "O(Si), which leaves", "length_ang": 1.636, "bond_order": 0.73, "charge": -1.01, "hydrogen_bonds_accepted": 0}, {"atoms": "Si4–C3", "group": "CH₂(C)", "length_ang": 1.85, "bond_order": 0.8, "charge": -0.73, "angle_from_the_leaving_atom": 113}, {"atoms": "Si4–O5", "group": "OH", "length_ang": 1.651, "bond_order": 0.74, "charge": -0.91, "hydrogen_bonds_accepted": 1, "angle_from_the_leaving_atom": 110}, {"atoms": "Si4–O6", "group": "OH", "length_ang": 1.654, "bond_order": 0.74, "charge": -0.9, "hydrogen_bonds_accepted": 1, "angle_from_the_leaving_atom": 104}]}, {"point": "saddle 1", "what": "Between the two ends of its descents, Si4–O9 forms, H28 moves from O9 to O10 and H30 moves from O10 to O12.", "unstable_mode_per_cm": "705i", "that_mode_mostly_changes": ["O10–H30", "O12–H30"], "free_energy_at_25_C_kJ_per_mol": {"ωB97M-V": 105.0, "PBE0-D3(BJ)": 97.3, "r²SCAN-D4": 86.9, "LC-ωPBE-D3(BJ)": 103.5, "ωB97M-V in C-PCM": 110.1}, "energy_without_thermal_terms_by_ωB97M-V_kJ_per_mol": 45.5, "note": "By ωB97M-V, with the thermal terms, it lies under a neighbouring minimum, and so is no barrier from that side.", "centre": "Si4", "centre's_charge": 1.76, "centre's_neighbours": [{"atoms": "Si4–O7", "group": "O(Si), which leaves", "length_ang": 1.774, "bond_order": 0.54, "charge": -1.04, "hydrogen_bonds_accepted": 0}, {"atoms": "Si4–C3", "group": "CH₂(C)", "length_ang": 1.885, "bond_order": 0.75, "charge": -0.71, "angle_from_the_leaving_atom": 94}, {"atoms": "Si4–O5", "group": "OH", "length_ang": 1.716, "bond_order": 0.65, "charge": -0.87, "hydrogen_bonds_accepted": 1, "angle_from_the_leaving_atom": 90}, {"atoms": "Si4–O6", "group": "OH", "length_ang": 1.711, "bond_order": 0.66, "charge": -0.87, "hydrogen_bonds_accepted": 1, "angle_from_the_leaving_atom": 89}, {"atoms": "Si4–O9", "group": "OH", "length_ang": 1.845, "bond_order": 0.49, "charge": -0.87, "hydrogen_bonds_accepted": 1, "angle_from_the_leaving_atom": 173}], "other_changing_bonds": [{"atoms": "O9–H28", "length_ang": 1.458, "bond_order": 0.24}, {"atoms": "O10–H28", "length_ang": 1.056, "bond_order": 0.61}, {"atoms": "O10–H30", "length_ang": 1.22, "bond_order": 0.41}, {"atoms": "O12–H30", "length_ang": 1.203, "bond_order": 0.43}]}, {"point": "intermediate 1", "what": "an adduct", "molecules": "Si₂C₃H₁₃O₄⁻ + H₃O⁺ + 2 H₂O", "free_energy_at_25_C_kJ_per_mol": {"ωB97M-V": 109.6, "PBE0-D3(BJ)": 104.2, "r²SCAN-D4": 95.4, "LC-ωPBE-D3(BJ)": 110.1, "ωB97M-V in C-PCM": 115.3}, "energy_without_thermal_terms_by_ωB97M-V_kJ_per_mol": 41.5, "centre": "Si4", "centre's_charge": 1.76, "centre's_neighbours": [{"atoms": "Si4–O7", "group": "O(Si), which leaves", "length_ang": 1.781, "bond_order": 0.53, "charge": -1.04, "hydrogen_bonds_accepted": 0}, {"atoms": "Si4–C3", "group": "CH₂(C)", "length_ang": 1.887, "bond_order": 0.75, "charge": -0.71, "angle_from_the_leaving_atom": 93}, {"atoms": "Si4–O5", "group": "OH", "length_ang": 1.729, "bond_order": 0.63, "charge": -0.85, "hydrogen_bonds_accepted": 1, "angle_from_the_leaving_atom": 89}, {"atoms": "Si4–O6", "group": "OH", "length_ang": 1.714, "bond_order": 0.65, "charge": -0.87, "hydrogen_bonds_accepted": 1, "angle_from_the_leaving_atom": 88}, {"atoms": "Si4–O9", "group": "OH", "length_ang": 1.815, "bond_order": 0.52, "charge": -0.9, "hydrogen_bonds_accepted": 1, "angle_from_the_leaving_atom": 173}]}, {"point": "saddle 2", "what": "Between the two ends of its descents, Si4–O7 breaks, H27 moves from O10 to O7 and H31 moves from O12 to O10.", "unstable_mode_per_cm": "469i", "that_mode_mostly_changes": ["O10–H31", "O12–H31"], "free_energy_at_25_C_kJ_per_mol": {"ωB97M-V": 114.6, "PBE0-D3(BJ)": 109.9, "r²SCAN-D4": 99.8, "LC-ωPBE-D3(BJ)": 112.4, "ωB97M-V in C-PCM": 127.9}, "energy_without_thermal_terms_by_ωB97M-V_kJ_per_mol": 54.1, "centre": "Si4", "centre's_charge": 1.77, "centre's_neighbours": [{"atoms": "Si4–O7", "group": "O(Si), which leaves", "length_ang": 1.843, "bond_order": 0.46, "charge": -1.0, "hydrogen_bonds_accepted": 1}, {"atoms": "Si4–C3", "group": "CH₂(C)", "length_ang": 1.888, "bond_order": 0.73, "charge": -0.72, "angle_from_the_leaving_atom": 92}, {"atoms": "Si4–O5", "group": "OH", "length_ang": 1.711, "bond_order": 0.64, "charge": -0.87, "hydrogen_bonds_accepted": 1, "angle_from_the_leaving_atom": 86}, {"atoms": "Si4–O6", "group": "OH", "length_ang": 1.794, "bond_order": 0.56, "charge": -0.97, "hydrogen_bonds_accepted": 0, "angle_from_the_leaving_atom": 172}, {"atoms": "Si4–O11", "group": "OH", "length_ang": 1.699, "bond_order": 0.69, "charge": -0.91, "hydrogen_bonds_accepted": 0, "angle_from_the_leaving_atom": 87}], "other_changing_bonds": [{"atoms": "O7–H27", "length_ang": 1.54, "bond_order": 0.17}, {"atoms": "O10–H27", "length_ang": 1.027, "bond_order": 0.66}, {"atoms": "O10–H31", "length_ang": 1.248, "bond_order": 0.38}, {"atoms": "O12–H31", "length_ang": 1.171, "bond_order": 0.46}]}, {"point": "the products' complex", "molecules": "SiC₃H₁₀O₃ + SiH₄O + 3 H₂O", "free_energy_at_25_C_kJ_per_mol": {"ωB97M-V": 25.6, "PBE0-D3(BJ)": 19.7, "r²SCAN-D4": 19.4, "LC-ωPBE-D3(BJ)": 26.2, "ωB97M-V in C-PCM": 26.4}, "energy_without_thermal_terms_by_ωB97M-V_kJ_per_mol": -24.3, "centre": "Si4", "centre's_charge": 1.84, "centre's_neighbours": [{"atoms": "Si4–O7", "group": "OH(Si), which leaves", "length_ang": 3.762, "bond_order": 0, "charge": -0.9, "hydrogen_bonds_accepted": 1}, {"atoms": "Si4–C3", "group": "CH₂(C)", "length_ang": 1.851, "bond_order": 0.78, "charge": -0.75}, {"atoms": "Si4–O5", "group": "OH", "length_ang": 1.637, "bond_order": 0.78, "charge": -0.94, "hydrogen_bonds_accepted": 0}, {"atoms": "Si4–O6", "group": "OH", "length_ang": 1.656, "bond_order": 0.73, "charge": -0.92, "hydrogen_bonds_accepted": 0}, {"atoms": "Si4–O10", "group": "OH", "length_ang": 1.656, "bond_order": 0.72, "charge": -0.9, "hydrogen_bonds_accepted": 1}]}], "barrier": {"at_25_C_kJ_per_mol": {"ωB97M-V": 114.6, "PBE0-D3(BJ)": 109.9, "r²SCAN-D4": 99.8, "LC-ωPBE-D3(BJ)": 112.4, "ωB97M-V in C-PCM": 127.9}, "range_over_the_methods_kJ_per_mol": 28.1, "that_range_as_percent_of_ωB97M-V's_barrier": 25, "by_ωB97M-V_it_runs": "from the separate reactants to saddle 2", "its_parts_by_ωB97M-V_kJ_per_mol": {"energy_in_a_vacuum": 84.8, "the_continuum": -30.7, "zero_point_energy": 6.0, "thermal_enthalpy": -7.7, "minus_T_times_entropy": 62.2}, "the_same_rise_by_the_structures'_B3LYP-D4_kJ_per_mol": 122.6}, "rates": [{"celsius": 25, "barrier_by_ωB97M-V_kJ_per_mol": 114.6, "log10_of_the_rate_per_second_in_pure_water": {"ωB97M-V": -7.3, "PBE0-D3(BJ)": -6.5, "r²SCAN-D4": -4.7, "LC-ωPBE-D3(BJ)": -6.9, "ωB97M-V in C-PCM": -9.6}}, {"celsius": 80, "barrier_by_ωB97M-V_kJ_per_mol": 125.9, "log10_of_the_rate_per_second_in_pure_water": {"ωB97M-V": -5.7, "PBE0-D3(BJ)": -5.1, "r²SCAN-D4": -3.6, "LC-ωPBE-D3(BJ)": -5.4, "ωB97M-V in C-PCM": -7.7}}, {"celsius": 160, "barrier_by_ωB97M-V_kJ_per_mol": 142.3, "log10_of_the_rate_per_second_in_pure_water": {"ωB97M-V": -4.2, "PBE0-D3(BJ)": -3.6, "r²SCAN-D4": -2.4, "LC-ωPBE-D3(BJ)": -3.9, "ωB97M-V in C-PCM": -5.8}}], "another_path": {"mechanism": "associative: the centre takes a new group, and the bond breaks afterwards", "points": ["the reactants' complex", {"point": "saddle 3", "what": "Between the two ends of its descents, Si4–O9 forms.", "unstable_mode_per_cm": "71i", "that_mode_mostly_changes": ["Si4–O9"], "free_energy_at_25_C_kJ_per_mol": {"ωB97M-V": 71.4, "PBE0-D3(BJ)": 73.9, "r²SCAN-D4": 69.0, "LC-ωPBE-D3(BJ)": 76.6, "ωB97M-V in C-PCM": 72.7}, "energy_without_thermal_terms_by_ωB97M-V_kJ_per_mol": 12.7, "centre": "Si4", "centre's_charge": 1.79, "centre's_neighbours": [{"atoms": "Si4–O7", "group": "O(Si), which leaves", "length_ang": 1.702, "bond_order": 0.63, "charge": -1.03, "hydrogen_bonds_accepted": 0}, {"atoms": "Si4–C3", "group": "CH₂(C)", "length_ang": 1.868, "bond_order": 0.79, "charge": -0.72, "angle_from_the_leaving_atom": 99}, {"atoms": "Si4–O5", "group": "OH", "length_ang": 1.68, "bond_order": 0.7, "charge": -0.88, "hydrogen_bonds_accepted": 1, "angle_from_the_leaving_atom": 97}, {"atoms": "Si4–O6", "group": "OH", "length_ang": 1.676, "bond_order": 0.7, "charge": -0.87, "hydrogen_bonds_accepted": 1, "angle_from_the_leaving_atom": 97}, {"atoms": "Si4–O9", "group": "OH₂", "length_ang": 2.225, "bond_order": 0.23, "charge": -0.72, "hydrogen_bonds_accepted": 0, "angle_from_the_leaving_atom": 172}]}, {"point": "intermediate 2", "what": "an adduct", "molecules": "Si₂C₃H₁₄O₄ + 3 H₂O", "free_energy_at_25_C_kJ_per_mol": {"ωB97M-V": 71.2, "PBE0-D3(BJ)": 72.8, "r²SCAN-D4": 67.7, "LC-ωPBE-D3(BJ)": 75.4, "ωB97M-V in C-PCM": 72.5}, "energy_without_thermal_terms_by_ωB97M-V_kJ_per_mol": 11.6, "centre": "Si4", "centre's_charge": 1.78, "centre's_neighbours": [{"atoms": "Si4–O7", "group": "O(Si), which leaves", "length_ang": 1.717, "bond_order": 0.61, "charge": -1.03, "hydrogen_bonds_accepted": 0}, {"atoms": "Si4–C3", "group": "CH₂(C)", "length_ang": 1.873, "bond_order": 0.78, "charge": -0.72, "angle_from_the_leaving_atom": 97}, {"atoms": "Si4–O5", "group": "OH", "length_ang": 1.685, "bond_order": 0.69, "charge": -0.88, "hydrogen_bonds_accepted": 1, "angle_from_the_leaving_atom": 95}, {"atoms": "Si4–O6", "group": "OH", "length_ang": 1.681, "bond_order": 0.7, "charge": -0.87, "hydrogen_bonds_accepted": 1, "angle_from_the_leaving_atom": 95}, {"atoms": "Si4–O9", "group": "OH₂", "length_ang": 2.109, "bond_order": 0.28, "charge": -0.71, "hydrogen_bonds_accepted": 0, "angle_from_the_leaving_atom": 173}]}, {"point": "saddle 4", "what": "Between the two ends of its descents, Si4–O7 breaks, H25 moves from O5 to O12, H27 moves from O10 to O7 and H31 moves from O12 to O10.", "unstable_mode_per_cm": "642i", "that_mode_mostly_changes": ["O10–H31", "O12–H31"], "free_energy_at_25_C_kJ_per_mol": {"ωB97M-V": 116.1, "PBE0-D3(BJ)": 111.0, "r²SCAN-D4": 100.1, "LC-ωPBE-D3(BJ)": 114.4, "ωB97M-V in C-PCM": 124.2}, "energy_without_thermal_terms_by_ωB97M-V_kJ_per_mol": 59.4, "centre": "Si4", "centre's_charge": 1.76, "centre's_neighbours": [{"atoms": "Si4–O7", "group": "O(Si), which leaves", "length_ang": 1.834, "bond_order": 0.47, "charge": -0.99, "hydrogen_bonds_accepted": 1}, {"atoms": "Si4–C3", "group": "CH₂(C)", "length_ang": 1.887, "bond_order": 0.74, "charge": -0.72, "angle_from_the_leaving_atom": 93}, {"atoms": "Si4–O5", "group": "OH", "length_ang": 1.716, "bond_order": 0.64, "charge": -0.85, "hydrogen_bonds_accepted": 1, "angle_from_the_leaving_atom": 87}, {"atoms": "Si4–O6", "group": "OH", "length_ang": 1.813, "bond_order": 0.53, "charge": -0.91, "hydrogen_bonds_accepted": 1, "angle_from_the_leaving_atom": 173}, {"atoms": "Si4–O11", "group": "OH", "length_ang": 1.695, "bond_order": 0.7, "charge": -0.9, "hydrogen_bonds_accepted": 0, "angle_from_the_leaving_atom": 87}], "other_changing_bonds": [{"atoms": "O5–H25", "length_ang": 1.541, "bond_order": 0.18}, {"atoms": "O7–H27", "length_ang": 1.531, "bond_order": 0.18}, {"atoms": "O10–H27", "length_ang": 1.03, "bond_order": 0.65}, {"atoms": "O10–H31", "length_ang": 1.22, "bond_order": 0.41}, {"atoms": "O12–H25", "length_ang": 1.028, "bond_order": 0.66}, {"atoms": "O12–H31", "length_ang": 1.199, "bond_order": 0.43}]}, "the products' complex"], "barrier_at_25_C_kJ_per_mol": {"ωB97M-V": 116.1, "PBE0-D3(BJ)": 111.0, "r²SCAN-D4": 100.1, "LC-ωPBE-D3(BJ)": 114.4, "ωB97M-V in C-PCM": 124.2}}, "net_reaction": {"about": "That bond's reaction with the neutral reagent, between separate molecules in the continuum with no explicit water, each at 1 mol/L but for water, which is pure. Against eight measured equilibria, ωB97M-V's net reactions are 28 kJ/mol (109%) too favourable for the four in which HF replaces a borate's OH, and 6 (47%) off on average for the rest.", "smiles": "CCC[Si](O)(O)O[SiH3] + O >> CCC[Si](O)(O)O + O[SiH3]", "free_energy_at_25_C_kJ_per_mol": {"ωB97M-V": 6.8, "PBE0-D3(BJ)": 7.2, "r²SCAN-D4": 5.8, "LC-ωPBE-D3(BJ)": 9.1, "CCSD(T)": 8.6, "ωB97M-V in C-PCM": 7.3}, "energy_without_thermal_terms_by_ωB97M-V_kJ_per_mol": 20.9}, "other_saddles_or_held_points": {"about": "These are the structures' own B3LYP-D4 energies, with no thermal terms, above the reactants' complex. None is on the paths above.", "list": [{"between": ["the reactants' complex", "the products' complex"], "is_a_saddle": true, "energy_kJ_per_mol": 121.4, "changing_bonds_ang": ["Si–O 1.88", "O–H 1.55", "O–H 1.22", "O–H 1.02", "O–H 1.20", "O–H 1.03", "O–H 1.56"]}]}, "starts_in_the_search": 9426, "series": ["Si(OH)₂R–OSiH₃, in which what changes is the group R on the centre", "Si(C₃H₇)(OH)₂–OSiH₃ with each etchant"], "structures_ang": {"the separate cluster": ["C 0.090 0.060 -2.946", "C -0.041 0.331 -1.447", "C -0.519 -0.899 -0.654", "Si -0.682 -0.626 1.166", "O -1.780 0.548 1.556", "O -1.095 -2.072 1.836", "O 0.709 -0.097 1.840", "Si 1.762 1.129 2.139", "H 0.811 -0.753 -3.139", "H -0.878 -0.246 -3.378", "H 0.435 0.954 -3.489", "H 0.933 0.670 -1.053", "H -0.740 1.170 -1.286", "H 0.175 -1.744 -0.810", "H -1.499 -1.239 -1.038", "H -2.683 0.461 1.216", "H -1.249 -2.122 2.792", "H 2.982 0.935 1.318", "H 1.143 2.434 1.801", "H 2.125 1.107 3.575"], "the reactants' complex": ["C 3.289 -0.775 0.177", "C 2.671 0.191 1.190", "C 1.656 1.180 0.585", "Si 0.177 0.445 -0.250", "O -0.385 -0.791 0.689", "O -1.018 1.564 -0.490", "O 0.506 -0.101 -1.756", "Si 0.431 -1.299 -2.877", "O -1.234 0.218 3.143", "O -3.147 0.336 -1.792", "O -1.948 2.538 1.851", "O -2.561 -1.951 -0.386", "H 3.751 -0.230 -0.663", "H 4.069 -1.396 0.646", "H 2.536 -1.460 -0.246", "H 2.183 -0.385 1.994", "H 3.477 0.766 1.677", "H 2.155 1.837 -0.151", "H 1.275 1.852 1.374", "H -1.176 -1.290 0.342", "H -1.398 1.982 0.330", "H -0.723 -1.065 -3.780", "H 1.685 -1.284 -3.665", "H 0.275 -2.616 -2.214", "H -0.471 0.313 3.734", "H -0.881 -0.233 2.341", "H -2.941 0.281 -2.738", "H -2.415 0.869 -1.402", "H -2.912 2.631 1.876", "H -1.748 1.753 2.421", "H -2.849 -1.207 -0.973", "H -2.327 -2.674 -0.988"], "saddle 1": ["C -0.176 -3.176 2.812", "C 0.162 -1.946 1.967", "C -0.860 -1.672 0.849", "Si -0.402 -0.174 -0.201", "O -1.396 0.234 -1.540", "O 0.922 0.841 0.176", "O 0.660 -1.097 -1.283", "Si 2.253 -1.268 -1.525", "O -1.412 0.976 0.829", "O -1.718 3.366 0.133", "O 1.533 2.656 -1.798", "O -1.096 2.820 -2.133", "H -1.161 -3.066 3.296", "H -0.215 -4.085 2.188", "H 0.571 -3.345 3.605", "H 1.167 -2.073 1.528", "H 0.235 -1.062 2.626", "H -1.859 -1.544 1.300", "H -0.922 -2.557 0.193", "H -1.120 -0.266 -2.323", "H 0.721 1.470 0.885", "H 3.013 -1.515 -0.268", "H 2.480 -2.436 -2.421", "H 2.867 -0.081 -2.187", "H -2.282 0.615 1.052", "H 2.039 2.230 -2.506", "H -1.055 3.923 0.572", "H -1.593 2.384 0.499", "H 1.424 1.959 -1.103", "H -1.399 3.201 -1.034", "H -1.291 1.839 -2.043", "H -0.092 2.851 -2.145"], "intermediate 1": ["C -1.000 -3.147 2.694", "C -0.330 -2.028 1.894", "C -1.251 -1.396 0.834", "Si -0.387 -0.040 -0.153", "O -1.223 0.694 -1.477", "O 1.192 0.520 0.209", "O 0.336 -1.191 -1.303", "Si 1.809 -1.786 -1.622", "O -0.990 1.299 0.914", "O -0.568 3.825 0.356", "O 2.199 2.183 -1.730", "O -0.227 3.006 -2.011", "H -1.893 -2.773 3.225", "H -1.329 -3.965 2.031", "H -0.318 -3.576 3.446", "H 0.577 -2.426 1.406", "H 0.025 -1.247 2.590", "H -2.153 -1.002 1.334", "H -1.592 -2.182 0.139", "H -1.111 0.158 -2.278", "H 1.196 1.155 0.940", "H 1.671 -2.930 -2.566", "H 2.709 -0.789 -2.271", "H 2.512 -2.293 -0.410", "H -1.924 1.196 1.142", "H 2.563 1.672 -2.470", "H -0.764 2.876 0.653", "H -1.379 4.330 0.518", "H 1.955 1.511 -1.043", "H -0.378 3.484 -1.099", "H -0.696 2.100 -1.873", "H 0.768 2.762 -2.019"], "saddle 2": ["C 0.283 2.926 1.567", "C 0.795 1.694 0.818", "C 0.648 0.388 1.621", "Si 1.105 -1.146 0.620", "O 1.460 -1.010 -1.048", "O 2.869 -1.015 0.922", "O -0.647 -1.401 0.107", "Si -1.336 -2.782 -0.441", "O -0.036 -0.213 -3.072", "O -2.300 0.553 -0.009", "O 1.023 -2.686 1.334", "O -1.785 1.432 -2.201", "H 0.813 3.060 2.525", "H 0.415 3.849 0.977", "H -0.792 2.825 1.796", "H 0.255 1.609 -0.140", "H 1.855 1.840 0.547", "H 1.294 0.447 2.516", "H -0.385 0.304 1.996", "H 2.402 -0.846 -1.202", "H 3.083 -0.796 1.838", "H -1.806 -3.665 0.660", "H -0.425 -3.571 -1.310", "H -2.530 -2.408 -1.249", "H -1.359 2.304 -2.137", "H -1.079 0.781 -2.577", "H -1.615 -0.204 0.104", "H -2.114 1.204 0.687", "H -0.447 -0.999 -3.462", "H 1.893 -2.988 1.631", "H -2.042 1.057 -1.122", "H 0.508 -0.544 -2.297"], "the products' complex": ["C 0.865 -3.776 0.069", "C 1.360 -2.330 0.082", "C 0.597 -1.438 1.078", "Si 1.187 0.314 1.167", "O 0.398 1.219 2.280", "O 2.769 0.398 1.650", "O -1.182 0.396 -1.755", "Si -1.398 -1.034 -2.560", "O -1.214 3.159 1.284", "O 0.999 0.968 -0.343", "O 0.846 3.636 -0.472", "O -2.982 1.830 -0.265", "H 1.425 -4.389 -0.656", "H 0.978 -4.241 1.063", "H -0.203 -3.824 -0.201", "H 2.439 -2.316 0.321", "H 1.278 -1.905 -0.934", "H -0.479 -1.426 0.827", "H 0.664 -1.868 2.094", "H -0.223 1.928 1.973", "H 3.400 -0.205 1.228", "H -0.218 -1.349 -3.404", "H -2.598 -0.855 -3.409", "H -1.624 -2.158 -1.617", "H -1.927 2.710 0.753", "H -1.662 3.788 1.869", "H -0.337 0.566 -1.251", "H 1.058 1.961 -0.436", "H 1.573 4.116 -0.047", "H 0.105 3.655 0.181", "H -3.507 1.200 0.252", "H -2.386 1.271 -0.820"], "saddle 3": ["C -2.008 -2.595 2.374", "C -1.574 -1.314 1.658", "C -0.476 -1.572 0.621", "Si 0.292 -0.271 -0.478", "O -0.597 0.317 -1.776", "O 1.483 0.741 0.128", "O 1.326 -1.273 -1.385", "Si 1.957 -2.771 -1.518", "O -0.923 1.265 0.578", "O -0.497 3.830 -0.160", "O 2.000 3.325 0.931", "O -0.311 2.901 -2.750", "H -2.400 -3.337 1.659", "H -1.158 -3.061 2.901", "H -2.797 -2.395 3.118", "H -1.224 -0.581 2.402", "H -2.455 -0.861 1.170", "H -0.832 -2.341 -0.091", "H 0.389 -2.043 1.127", "H -0.416 -0.189 -2.585", "H 2.364 0.452 -0.155", "H 2.932 -2.779 -2.636", "H 2.658 -3.173 -0.270", "H 0.900 -3.777 -1.801", "H -1.877 1.113 0.495", "H 2.001 3.381 1.899", "H 0.413 3.840 0.216", "H -0.786 2.211 0.291", "H 1.810 2.379 0.728", "H -0.375 3.649 -1.122", "H -0.390 1.973 -2.426", "H 0.574 2.955 -3.141"], "intermediate 2": ["C -2.022 -2.610 2.360", "C -1.588 -1.321 1.658", "C -0.498 -1.567 0.609", "Si 0.265 -0.234 -0.464", "O -0.590 0.336 -1.799", "O 1.494 0.741 0.140", "O 1.305 -1.251 -1.378", "Si 1.956 -2.740 -1.465", "O -0.886 1.222 0.539", "O -0.484 3.765 -0.123", "O 2.049 3.327 0.891", "O -0.378 2.932 -2.744", "H -2.420 -3.341 1.637", "H -1.170 -3.086 2.875", "H -2.805 -2.418 3.112", "H -1.230 -0.599 2.409", "H -2.471 -0.858 1.184", "H -0.862 -2.322 -0.114", "H 0.367 -2.050 1.102", "H -0.369 -0.171 -2.595", "H 2.363 0.429 -0.156", "H 2.934 -2.771 -2.582", "H 2.665 -3.100 -0.207", "H 0.918 -3.775 -1.719", "H -1.841 1.075 0.467", "H 2.085 3.392 1.857", "H 0.436 3.804 0.226", "H -0.745 2.182 0.276", "H 1.855 2.378 0.703", "H -0.388 3.629 -1.096", "H -0.433 1.995 -2.437", "H 0.489 3.005 -3.170"], "saddle 4": ["C 0.078 2.968 1.841", "C 0.356 1.811 0.880", "C 0.121 0.425 1.508", "Si 0.519 -1.011 0.351", "O 0.668 -0.696 -1.329", "O 2.313 -0.796 0.487", "O -1.252 -1.368 0.033", "Si -1.978 -2.828 -0.150", "O 3.388 0.316 -1.648", "O -2.625 0.603 -0.809", "O 0.630 -2.598 0.936", "O -1.044 0.707 -2.623", "H 0.729 2.909 2.730", "H 0.250 3.947 1.362", "H -0.967 2.946 2.196", "H -0.279 1.926 -0.015", "H 1.396 1.880 0.516", "H 0.760 0.331 2.406", "H -0.920 0.359 1.865", "H 1.556 -0.400 -1.607", "H 2.618 -0.617 1.387", "H -1.264 -3.715 -1.106", "H -3.336 -2.570 -0.704", "H -2.155 -3.556 1.132", "H -0.330 0.115 -2.178", "H -1.376 0.225 -3.399", "H -2.127 -0.170 -0.344", "H -2.538 1.382 -0.235", "H 3.991 -0.319 -2.062", "H 1.544 -2.861 1.115", "H -1.894 0.735 -1.778", "H 3.166 -0.077 -0.758"]}, "run_times": ["search by a learned potential (OrbMol-v2) plus a model of solvation (32 atoms): 1,085 s on 32 vCPUs (AMD EPYC).", "convergence of saddles, with the descents to their ends, by B3LYP-D4 in C-PCM water, in PySCF, 5 runs (32 atoms): 717 to 1,030 s each on 8 vCPUs (AMD EPYC, Intel Xeon).", "relaxation of the lowest candidates by B3LYP-D4 in C-PCM water, in PySCF, 6 runs (20 to 32 atoms): 67 to 543 s each on 8 vCPUs (AMD EPYC, Intel Xeon).", "vibrations by B3LYP-D4 in C-PCM water, in PySCF, 8 runs (32 atoms): 538 to 1,132 s each on 32 vCPUs (AMD EPYC, Intel Xeon).", "def2-TZVPD single points in PySCF, in four functionals in SMD water, and in ωB97M-V also in C-PCM and a vacuum, 9 runs (32 atoms): 588 to 808 s each on 8 vCPUs (AMD EPYC, Intel Xeon).", "search by a learned potential (OrbMol-v2) plus a model of solvation, 3 runs (12 to 20 atoms): 130 to 287 s each on 16 vCPUs (AMD EPYC, Intel Xeon).", "vibrations by B3LYP-D4 in C-PCM water, in PySCF, 2 runs (17 to 20 atoms): 109 to 298 s each on 16 vCPUs (AMD EPYC).", "relaxation of the lowest candidates by B3LYP-D4 in C-PCM water, in PySCF, 4 runs (3 to 17 atoms): 17 to 205 s each on 4 vCPUs (AMD EPYC).", "vibrations by B3LYP-D4 in C-PCM water, in PySCF, 3 runs (3 to 12 atoms): 7 to 235 s each on 4 vCPUs (AMD EPYC, Intel Xeon).", "search by a learned potential (OrbMol-v2) plus a model of solvation, 2 runs (3 to 6 atoms): 10 to 18 s each on 4 vCPUs (AMD EPYC).", "def2-TZVPD single points in PySCF, in four functionals in SMD water, and in ωB97M-V also in C-PCM and a vacuum, 5 runs (3 to 20 atoms): 18 to 301 s each on 4 vCPUs (AMD EPYC, Intel Xeon)."]}